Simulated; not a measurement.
{"film": "NiSi", "face": "NiSi(111)", "precursor": "Ni(CH2CHCH2)2", "co_reactants": ["SiH2Cl2"], "about": "A calculated cycle of thermal atomic layer deposition (ALD), in growth on one face of the film itself, so it says nothing of nucleation on another material. Its values are calculated, and use a measurement only where they say so. The precursor and the process may never have been tried, and volatility wasn't calculated. * marks an adsorbed species, (g) a gas and (s) a solid. Formulas show which atoms are joined, and no multiple bonds.", "caveat": "In rev-vdW-DF2's tests of this slab with Cl, CO and an adatom, a finer k-mesh than the energies' moved an energy of adsorption by up to 0.01 eV (0.8%), a wider cell (where the site was the same) by 0.009 eV (0.7%), and more held layers by 0.03 eV (2.3%), where the percentages are of those energies' mean size.", "series": ["Thermal ALD on NiSi(111) with SiH2Cl2, in which the metal's precursor changes", "Thermal ALD on NiSi(111) from Ni(CH2CHCH2)2, in which the co-reactant changes", "Thermal ALD from Ni(CH2CHCH2)2 and SiH2Cl2, in which the film or its face changes"], "conditions": "Ni(CH2CHCH2)2 at 10 Pa for 2 s, then SiH2Cl2 at 100 Pa for 10 s, each followed by 5 s in vacuum.", "method": {"slab": "The slab was cut from the crystal at rev-vdW-DF2's lattice (a = 5.156, b = 3.364, c = 5.600 Å), and is 8.2 Å thick, with its lowest 57% of atoms held and Ni and Si outermost. In rev-vdW-DF2 it had the lowest surface energy, by only 1 to 3%, of 39 endings of 9 low-index faces that aren't polar, each in its smallest cell, at chemical potentials midway between those of the film's equilibria with its two neighbouring solids.", "dft": "Plane-wave PAW DFT in our DFT code. Each adsorbed fragment and each step was calculated alone on a slab about 11 to 14 Å wide. Learned potentials proposed poses and paths, and rev-vdW-DF2 gave the structures and the adsorbates' harmonic vibrations. r²SCAN+rVV10, optB88-vdW and RPBE are single points on those. optB88-vdW is close kin to rev-vdW-DF2, so their agreement shows little. RPBE has no dispersion, and can leave a molecule unbound on those structures, which acts as a false barrier to its landing, so its kinetics means little for bulky precursors.", "network": "The steps were listed by rule: the loss of each ligand, the scissions of small fragments, chosen transfers of H and of ligands, and the ways to volatile products. A step outside that list may be faster. A metal complex or silane that any of our cycles doses is taken only in the pose in which it lands, even where a step makes it on the face. Some have a form that is lower by 0.2 to about 2 eV, so such a step can be far too slow. A larger ligand breaks down only by the one or two routes that a rough search with the learned potential PET-MAD found easiest, and takes H in one order. That choice matters: for one Ru precursor, adding other cycles' carbon fragments cut the growth 7 to 600 times, and the precursor's own deposition thousands of times.", "rates": "Harmonic transition-state theory, on the adsorbates' own modes less a saddle's lowest, with those under 50 cm⁻¹ raised to that, and ideal gases with their full entropy. There's no tunnelling, and equivalent paths count once. Diffusion and a molecule's landing in its adsorbed state are assumed to have no barrier. An atom joins or leaves a solid, with no barrier, as a bare adatom. On a flat face a lone one usually lies well above the solid, so the last ligand may leave more easily at a real step or island. A metal atom can also do so with one of the face's O, as at a kink, and in a further run with one halogen. Either can give etching, which may or may not be real. Where DFT's layers of a compound film's own elements, or of Al or Zn, gather into islands, atoms also pass straight between those and the solids, which can speed etching as well as growth, though a step's values are a lone adatom's. Other atoms first have to leave theirs.", "simulation": "Our own mean-field rate equations, with 15 sites a nm² and nothing fitted to measurements, ran from the clean face for up to 100 cycles. Residues can go on building up for thousands, so even a growth that isn't marked as still changing may later fall, or stop. By-products never return, one with a metal, Si or B but no C or H leaves no faster than its vapour pressure in that functional allows (where it isn't also a reactant, and the calculated solids and 100 Pa of O2 can make it up; RPBE's is often many powers of ten above the others', and can give false etching), and the face keeps its structure. In a cycle, residues stay on top and block the face, and a solid that their chemical potentials favour is only noted. The precursor was also run by itself, on the steps that all its cycles on this face share, and once more with its metal's carbides, nitrides, oxides and phosphides free to grow and one atomic layer of the film within reach. Any carbon of its own can also become graphite, with no barrier, in a third such run, and in no other. In those three its own O, and its N except on a nitride, are crowded as its other fragments are. No other solid has a surface of its own, so the model can miss the growth of an oxide that ends a real window. The cycles ended sooner only where they repeated exactly, or were very slow to integrate. Any others are marked as still changing if their deposit varied by over 5% plus 0.005 atoms a nm² in the last 30, unless they swing. A swing's mean can depend on the time steps. The metal and each calculated compound of the film's two elements can grow, with no barrier to nucleation or to mixing, though a bare metal atom reaches a compound only through its pure solid, and one atomic layer of the earlier film can react in each cycle, or in the whole of a reactant's run by itself. Many windows rest on that depth. Si or B that nothing takes up stays adsorbed, so its dose limits itself by assumption. Bare foreign adatoms that are under 1e-20 a site name no solid, unless the face also holds islands of them, or bare carbon chains.", "crowding": "A fragment's binding weakens as in DFT's layers of it, or of one with the same two or more atoms other than H, and steeply beyond the densest, which a small cell can make too sharp for a large ligand. Any other, and NH3, is raised by the layer's spreading pressure times its van der Waals footprint, and if it's volatile by at most its binding. Any attraction in DFT's layers is left out, unless single atoms gather into islands. A gas with a calculated vapour pressure counts as volatile above 1e-4 Pa, a sharp switch that can itself start or stop the growth. Only this cycle's own layers lend their curves, so another cycle on this face may crowd the same fragment differently. A molecule that may lie on top of the layer takes almost no room, so one that evaporates slowly can pile up past a layer. A metal complex's saddle is raised as its reactants are, and any other by the mean of its two sides. There are no hydrogen bonds between unlike species, so NH3 and H2O are hindered too much. In 5678 of our rev-vdW-DF2 calculations of a fragment or a saddle in a layer of another, made after this rule was chosen, the mean rise was 0.52 eV, and 0.80 eV by this rule, whose mean error was 0.50 eV (77% of the rises' mean size). 40% of those layers were of O, CO, Cl or F, and 75% on pure metals. A full layer can jam, since a step's products need their whole size in it, which can give a false lack of growth. Growth can be very sensitive to those sizes: making one residue 7% smaller cut one cycle's a hundredfold, and giving fragments that differ only in H their own sizes, in place of one, moved some onsets by over 200 K, in several functionals alike. The model also assumes that H crowds only H, that bare metal atoms crowd only each other, that a co-reactant's own O, N, halogen, Si, B, Al or Zn species crowd only each other (but for O beside a halide or oxide precursor), and that all the rest crowd each other. In DFT's layers those groups do crowd each other. The assumption stands in for a real layer's defects and for reactions on top of it, so the groups' amounts can add up to more than a real face holds. One further run has a single group. Where a layer was calculated in two cells, and its lone fragment binds more strongly in the wider one than in the narrower, that gain is left out, as is any smaller repulsion."}, "checks_against_measurements": ["This model missed our pass mark against published processes (70% of each outcome right, and temperatures within 50 K, better than guessing their median and 75% in order). So did an earlier version, whose cases guided its changes. It ran at its own doses, on flat faces, and is fitted to no case, but wasn't built blind to any. Growth counted, self-limited or not, at any temperature that the paper tried, unless one foreign solid stayed favoured. The figures are rev-vdW-DF2's. Its new cases are too few for a pass. Of 6 processes that grew the metal, it grew it in 3, but all of those are just old cases with one more dose. In 6 that grew an oxide or a nitride, it grew no metal, but nothing else either. For 7 precursors, its temperatures of decomposition were a mean 219 K from the published ones (42% of the absolute temperature; +162 K with its sign), or 120 K (23%; +40 K) if their carbon can become graphite, against 85 K for guessing their median. Many of the published ones are only upper bounds, and one is disputed. On the old cases, which are no test of the changes, it grew the metal in 19 of the 24 that did (RPBE in 4, and rev-vdW-DF2 in 2 if every adsorbate crowds every other), and wrongly in 3 of the 11 that didn't. It was off by 78 K (16%; +58 K) in 18 lowest reported temperatures of growth, against 47 K for guessing, and by 267 K (50%; +255 K) in 8 of decomposition, or 126 K (24%; +37 K) with graphite, against 86 K. Temperatures outside 50 to 650 °C count as those ends, and without graphite 9 of the 15 precursors didn't decompose below 650 °C. Most of the processes that grew the metal burn the ligands of Ru, Rh or Ir, and none confirms the model's growth from a chloride, or of a silicide or an aluminide.", "Against the tabulated enthalpies of 26 whole reactions of 12 precursors (halides, carbonyls and RuO₄), for each molecule of precursor, the mean absolute error was 1.57 eV (47% of the mean size) in rev-vdW-DF2, 1.59 (47%) in r²SCAN+rVV10, 1.94 (57%) in optB88-vdW and 1.76 (52%) in RPBE. Every one was too far uphill in every method, so the methods' spread doesn't show this error. VASP repeated three of them in all but RPBE, and was a further 0.05 to 0.36 eV uphill (2% to 13% of the error). In rev-vdW-DF2, 93 differences between them of over 0.3 eV (5.1 on average) were 15% off, and 95% had the right sign. So rev-vdW-DF2 missed our pass mark (0.5 eV and 15%). For 3 that burn two precursors' ligands, the mean absolute error was 5.53 eV (8.9% of the mean size) in rev-vdW-DF2, 4.46 (7.1%) in r²SCAN+rVV10, 5.67 (9.1%) in optB88-vdW and 4.88 (7.8%) in RPBE. So rev-vdW-DF2 missed our pass mark (the same).", "Against 15 barriers of small molecules on Ru, Rh, Ir and NiAl, derived from measurements (three are those of functionals that match molecular beams, one of them RPBE), the mean absolute error was 0.41 eV (46% of the mean size) in rev-vdW-DF2, 0.50 (55%) in r²SCAN+rVV10, 0.35 (39%) in optB88-vdW and 0.16 (18%) in RPBE. On average rev-vdW-DF2 put the 7 from the gas 0.56 eV (77%) too low, the 5 splittings on the surface 0.29 eV (31%) too low and the 3 recombinations 0.28 eV (22%) too high. In rev-vdW-DF2, 29 differences between them of over 0.2 eV (0.87 on average) were 58% off, and 86% had the right sign. So rev-vdW-DF2 missed our pass mark (0.2 eV and 25%, with differences under 50% off and 85% right in sign). RPBE met it. Trends between faces are barely tested. No measured case had a halogen, a precursor or a large ligand, or was on Mo or a silicide.", "Against 9 binding energies of H, O and small molecules on Ru, Rh and Ir, derived from measurements, the mean absolute error was 0.33 eV (29% of the mean size) in rev-vdW-DF2, 0.49 (43%) in r²SCAN+rVV10, 0.33 (29%) in optB88-vdW and 0.29 (25%) in RPBE. In rev-vdW-DF2, all of them were too strong. RPBE's error is mostly that of NH₃ and two alkanes, which it binds too weakly or not at all. In rev-vdW-DF2, 7 differences between them of over 0.2 eV (0.61 on average) were 25% off, and 100% had the right sign. So rev-vdW-DF2 missed our pass mark (0.2 eV and 25%, with differences under 50% off and 85% right in sign). Trends between faces are barely tested. No measured case had a halogen, a precursor or a large ligand, or was on Mo or a compound."], "this_network": {"fragments": 56, "steps": {"with a saddle": 78, "with an estimated top": 1, "dropped, since a fragment of theirs falls apart by itself": 1}, "layers": 13}, "how_steps_are_given": "Each functional's list is the reaction energy and the barrier (electronic, in eV), and log10 of the rate constant per second at 200, 300 and 400 °C. All are for the bare face, and count from reactants that lie apart, so crowding changes them. A rate is the constant times each reactant's coverage, and a landing's is for one site at its dose's pressure. The bonds and the prefactor are rev-vdW-DF2's, and the prefactor goes with the electronic barrier at 300 °C. The lists of fastest steps rank only scissions, chosen transfers and desorption, and not additions or most other reverse steps, which may be faster.", "cycle": {"simulation": "rev-vdW-DF2's at 300 °C", "outcome": "unlimited growth, off the film's composition, with solid C favoured; the precursor by itself deposits more if its residues can form Ni3C (which is unstable to its elements at 300 °C, and so stands for an impure film)", "its last cycle's balance for each Ni atom, to two figures, without traces but with side reactions, which an endless supply of gas can make huge": "Ni(CH2CHCH2)2(g) → Ni(s) + 3 C2H2(g) + 2 H2(g)", "route": "One closed route along that cycle's net flows, for one unit of Ni. Others run beside it, so its net reaction needn't be the balance. On balance this route takes up no SiH2Cl2.", "net": {"reaction": "Ni(CH2CHCH2)2(g) → Ni(s) + 3 C2H2(g) + 2 H2(g)", "electronic energy, and free energy at 200, 300 and 400 °C with each gas at 1 bar, in eV": {"rev-vdW-DF2": [6.2, 2.86, 2.29, 1.71], "r²SCAN+rVV10": [6.66, 3.32, 2.75, 2.17], "optB88-vdW": [6.02, 2.68, 2.11, 1.53], "RPBE": [5.85, 2.51, 1.94, 1.36]}, "agreement": "The functionals agree on the sign at 300 °C, where they differ by up to 0.81 eV, or 36% of its mean size.", "by_other_methods": {"about": "Enthalpy at 298 K, partly from measurement. The gases and the solid's free atoms are in each method, in Gaussians, with rev-vdW-DF2's vibrations. The atoms condense by their elements' measured enthalpies of sublimation (CRC Handbook, 2000), and a compound forms from its elements in rev-vdW-DF2. It has no spin–orbit coupling, whose lowering of a heavy atom would put deposition further downhill. No rate or simulation uses it. Against the tabulated enthalpies of 12 reductions of gaseous halides and oxides by H₂, the mean absolute error was 0.46 eV (20% of the mean size) in ωB97M-V, 0.55 (23%) in ωB97M(2) and 0.35 (15%) in CCSD(T). So ωB97M-V missed our pass mark (0.5 eV and 15%). On the 26 reactions by which the slabs' methods were checked, the mean absolute error was 0.72 eV (21% of the mean size) in ωB97M-V, 0.85 (25%) in ωB97M(2) and 0.32 (9.4%) in CCSD(T). On the 3 that burn ligands, the mean absolute error was 1.68 eV (2.7% of the mean size) in ωB97M-V, 1.68 (2.7%) in ωB97M(2) and 0.32 (2.1%) in CCSD(T) (on the 1 that gave a value). No scored case had Rh or Ir. The double hybrid ωB97M(2) can break down on Ni and Co complexes: it gives 4.0 eV for Ni(CO)4 → Ni + 4 CO, over twice CCSD(T)'s 1.9. No scored case had Co.", "enthalpy_at_25_°C_eV": {"CCSD(T)": 5.37, "ωB97M-V": 4.76, "ωB97M(2)": 6.44}}}, "doses": [{"dose": "Ni(CH2CHCH2)2", "sum": "Ni(s) + Ni(CH2CHCH2)2(g) → 2 Ni(CH2CHCH)* + H2(g)", "steps": [{"step": "Ni(CH2CHCH2)2(g) → Ni(CH2CHCH2)2*", "rev-vdW-DF2": [-3.2, 0.0, 3.8, 3.8, 3.8], "r²SCAN+rVV10": [-3.56, 0.0, 3.8, 3.8, 3.8], "optB88-vdW": [-3.25, 0.0, 3.8, 3.8, 3.8], "RPBE": [-1.78, 0.0, 3.8, 3.8, 3.8]}, {"step": "Ni(CH2CHCH2)2* → Ni(CH2CHCH2)* + CH2CHCH2*", "rev-vdW-DF2": [-1.67, 0.6, 6.6, 7.7, 8.4], "r²SCAN+rVV10": [-1.85, 0.63, 6.3, 7.4, 8.1], "optB88-vdW": [-1.61, 0.67, 5.8, 7.0, 7.8], "RPBE": [-1.55, 0.82, 4.3, 5.7, 6.7], "bonds_at_the_saddle": "Ni–C 2.45 Å", "log10_prefactor": 12.9}, {"step": "Ni(CH2CHCH2)* → Ni(CH2CHCH)* + H*", "times": "2", "rev-vdW-DF2": [-0.17, 1.23, 1.3, 3.3, 4.8], "r²SCAN+rVV10": [-0.31, 1.22, 1.5, 3.5, 4.9], "optB88-vdW": [-0.14, 1.3, 0.5, 2.7, 4.3], "RPBE": [-0.03, 1.38, -0.3, 2.1, 3.7], "bonds_at_the_saddle": "C–H 1.75 Å", "log10_prefactor": 14.2}, {"step": "2 H* → H2*", "rev-vdW-DF2": [1.15, 1.33, -0.4, 2.0, 3.7], "r²SCAN+rVV10": [1.43, 1.52, -2.3, 0.4, 2.3], "optB88-vdW": [1.15, 1.39, -1.0, 1.5, 3.2], "RPBE": [1.08, 1.35, -0.6, 1.8, 3.5], "bonds_at_the_saddle": "H–H 0.88 Å", "log10_prefactor": 13.7}, {"step": "H2* → H2(g)", "rev-vdW-DF2": [0.07, 0.07, 10.9, 10.9, 10.8], "r²SCAN+rVV10": [0.06, 0.06, 11.0, 11.0, 10.9], "optB88-vdW": [0.08, 0.08, 10.7, 10.7, 10.7], "RPBE": [-0.02, 0.0, 11.8, 11.6, 11.4], "log10_prefactor": 11.5}, {"step": "Ni(s) → Ni*", "reaction_energy_eV": {"rev-vdW-DF2": -0.51, "r²SCAN+rVV10": -0.51, "optB88-vdW": -0.49, "RPBE": -0.59}}, {"step": "Ni* + CH2CHCH2* → Ni(CH2CHCH2)*", "rev-vdW-DF2": [0.61, 1.51, -2.6, 0.3, 2.3], "r²SCAN+rVV10": [0.73, 1.65, -4.0, -0.9, 1.2], "optB88-vdW": [0.56, 1.52, -2.7, 0.2, 2.2], "RPBE": [0.5, 1.55, -3.0, -0.1, 2.0], "bonds_at_the_saddle": "Ni–C 3.09 Å", "log10_prefactor": 13.5}]}, {"dose": "SiH2Cl2", "sum": "2 Ni(CH2CHCH)* → 2 Ni(s) + 3 C2H2(g) + H2(g)", "steps": [{"step": "Ni(CH2CHCH)* → Ni* + CH2CHCH*", "times": "2", "rev-vdW-DF2": [-0.07, 0.68, 5.5, 6.7, 7.6], "r²SCAN+rVV10": [-0.13, 0.59, 6.4, 7.5, 8.3], "optB88-vdW": [-0.06, 0.73, 5.0, 6.3, 7.3], "RPBE": [-0.12, 0.74, 4.9, 6.2, 7.2], "bonds_at_the_saddle": "Ni–C 2.69 Å", "log10_prefactor": 12.8}, {"step": "CH2CHCH* → CHCHCH* + H*", "times": "2", "rev-vdW-DF2": [-0.31, 0.84, 5.8, 7.1, 8.0], "r²SCAN+rVV10": [-0.37, 0.89, 5.2, 6.6, 7.6], "optB88-vdW": [-0.37, 0.87, 5.4, 6.8, 7.7], "RPBE": [-0.31, 0.9, 5.1, 6.5, 7.5], "bonds_at_the_saddle": "C–H 1.58 Å", "log10_prefactor": 14.4}, {"step": "CHCHCH* → C2H2* + CH*", "times": "2", "rev-vdW-DF2": [0.18, 1.6, -3.5, -0.6, 1.4], "r²SCAN+rVV10": [0.06, 1.6, -3.4, -0.6, 1.4], "optB88-vdW": [0.27, 1.67, -4.2, -1.2, 0.9], "RPBE": [0.25, 1.78, -5.3, -2.2, 0.1], "bonds_at_the_saddle": "C–C 2.24 Å", "log10_prefactor": 13.5}, {"step": "2 CH* → C2H2*", "rev-vdW-DF2": [-0.19, 1.48, -3.1, -0.3, 1.6], "r²SCAN+rVV10": [-0.15, 1.59, -4.2, -1.2, 0.9], "optB88-vdW": [-0.2, 1.5, -3.3, -0.5, 1.5], "RPBE": [-0.3, 1.45, -2.7, 0.0, 1.9], "bonds_at_the_saddle": "C–C 2.11 Å", "log10_prefactor": 12.7}, {"step": "C2H2* → C2H2(g)", "times": "3", "rev-vdW-DF2": [2.81, 2.81, -11.8, -6.8, -3.2], "r²SCAN+rVV10": [3.17, 3.17, -15.7, -9.9, -5.9], "optB88-vdW": [2.72, 2.72, -10.8, -5.9, -2.5], "RPBE": [2.24, 2.24, -5.7, -1.7, 1.1], "log10_prefactor": 18.0}, {"step": "2 H* → H2*", "values": "as above"}, {"step": "H2* → H2(g)", "values": "as above"}, {"step": "Ni* → Ni(s)", "times": "2", "reaction_energy_eV": {"rev-vdW-DF2": 0.51, "r²SCAN+rVV10": 0.51, "optB88-vdW": 0.49, "RPBE": 0.59}}]}]}, "competing_reactions": {"fastest_steps_of_each_reactant_and_ligand": {"Ni(CH2CHCH2)2*": [{"step": "Ni(CH2CHCH2)2* → Ni(CH2CHCH2)* + CH2CHCH2*", "values": "as above"}, {"step": "Ni(CH2CHCH2)2* → Ni(CH2CHCH2)(CH2CHCH)* + H*", "rev-vdW-DF2": [-0.7, 1.21, 1.9, 3.8, 5.2], "r²SCAN+rVV10": [-0.88, 1.24, 1.6, 3.6, 5.0], "optB88-vdW": [-0.68, 1.21, 1.9, 3.8, 5.2], "RPBE": [-0.64, 1.26, 1.4, 3.4, 4.9], "bonds_at_the_saddle": "C–H 1.66 Å", "log10_prefactor": 14.5}, {"step": "Ni(CH2CHCH2)2* + H* → Ni(CH2CHCH2)* + CH3CHCH2*", "rev-vdW-DF2": [-1.08, 1.5, -2.4, 0.4, 2.3], "r²SCAN+rVV10": [-1.1, 1.76, -5.1, -1.9, 0.4], "optB88-vdW": [-1.05, 1.55, -2.9, 0.0, 2.0], "RPBE": [-1.13, 1.68, -4.3, -1.2, 0.9], "bonds_at_the_saddle": "Ni–C 2.15 Å, C–H 1.85 Å", "log10_prefactor": 13.6}, {"step": "Ni(CH2CHCH2)2* → Ni(CH2CHCH2)2(g)", "rev-vdW-DF2": [3.2, 3.2, -15.1, -9.3, -5.3], "r²SCAN+rVV10": [3.56, 3.56, -18.9, -12.4, -7.9], "optB88-vdW": [3.25, 3.25, -15.6, -9.7, -5.6], "RPBE": [1.78, 1.78, 0.0, 3.2, 5.3], "log10_prefactor": 18.9}], "SiH2Cl2*": [{"step": "SiH2Cl2* → SiH2Cl2(g)", "rev-vdW-DF2": [0.4, 0.4, 12.0, 12.5, 12.9], "r²SCAN+rVV10": [0.42, 0.42, 11.8, 12.3, 12.7], "optB88-vdW": [0.49, 0.49, 11.0, 11.7, 12.2], "RPBE": [-0.21, 0.0, 13.0, 13.1, 13.1], "log10_prefactor": 16.0}, {"step": "SiH2Cl2* → SiHCl2* + H*", "rev-vdW-DF2": [-1.27, 0.18, 9.8, 10.1, 10.3], "r²SCAN+rVV10": [-1.47, 0.16, 10.0, 10.3, 10.5], "optB88-vdW": [-1.24, 0.27, 8.9, 9.4, 9.7], "RPBE": [-1.21, 0.28, 8.8, 9.3, 9.6], "bonds_at_the_saddle": "Si–H 1.56 Å", "log10_prefactor": 11.7}, {"step": "SiH2Cl2* → SiH2Cl* + Cl*", "note": "In DFT further bonds parted beyond its top.", "rev-vdW-DF2": [-1.33, 0.32, 8.8, 9.3, 9.7], "r²SCAN+rVV10": [-1.51, 0.27, 9.3, 9.8, 10.1], "optB88-vdW": [-1.31, 0.41, 7.9, 8.6, 9.1], "RPBE": [-1.21, 0.51, 6.8, 7.7, 8.3], "bonds_at_the_saddle": "Si–Cl 2.07 Å", "log10_prefactor": 12.2}], "CH2CHCH2*": [{"step": "CH2CHCH2* → CH2CHCH* + H*", "rev-vdW-DF2": [0.37, 1.31, 1.2, 3.3, 4.8], "r²SCAN+rVV10": [0.28, 1.34, 0.8, 3.0, 4.6], "optB88-vdW": [0.37, 1.38, 0.4, 2.6, 4.2], "RPBE": [0.34, 1.39, 0.3, 2.6, 4.2], "bonds_at_the_saddle": "C–H 1.76 Å", "log10_prefactor": 14.8}]}, "the_precursor_alone": {"about": "One dose and purge of the precursor on the clean face at 400 °C, in rev-vdW-DF2's simulation.", "gases_given_off_less_taken_up_per_nm2": {"C2H2(g)": 67, "H2(g)": 50, "Ni(CH2CHCH2)2(g)": -24, "CH3CHCH2(g)": 0.72, "CH3(g)": 0.027}, "left_on_each_nm2": {"Ni*": 7.8, "C2*": 3.5, "C*": 0.24}, "one_of_its_routes": "Ni(CH2CHCH2)2(g) → Ni* + 3 C2H2(g) + 2 H2(g)", "steps": [{"step": "Ni(CH2CHCH2)2(g) → Ni(CH2CHCH2)2*", "values": "as above"}, {"step": "Ni(CH2CHCH2)2* → Ni(CH2CHCH2)* + CH2CHCH2*", "values": "as above"}, {"step": "Ni(CH2CHCH2)* → Ni(CH2CHCH)* + H*", "values": "as above"}, {"step": "Ni(CH2CHCH)* → Ni* + CH2CHCH*", "values": "as above"}, {"step": "CH2CHCH2* → CH2CHCH* + H*", "values": "as above"}, {"step": "CH2CHCH* → CHCHCH* + H*", "times": "2", "values": "as above"}, {"step": "CHCHCH* → C2H2* + CH*", "times": "2", "values": "as above"}, {"step": "2 CH* → C2H2*", "values": "as above"}, {"step": "C2H2* → C2H2(g)", "times": "3", "values": "as above"}, {"step": "2 H* → H2*", "times": "2", "values": "as above"}, {"step": "H2* → H2(g)", "times": "2", "values": "as above"}]}, "by_thermodynamics": {"about": "Each reactant's most favourable overall reaction by itself or with the film, whatever its rate, among the calculated solids and this network's gases, by rev-vdW-DF2's free energy at 300 °C.", "Ni(CH2CHCH2)2": {"reaction": "13 NiSi(s) + Ni(CH2CHCH2)2(g) → 7 Ni2Si(s) + 6 SiC(s) + 5 H2(g)", "electronic energy, and free energy at 200, 300 and 400 °C with each gas at 1 bar, in eV": {"rev-vdW-DF2": [-2.92, -5.7, -6.09, -6.47], "r²SCAN+rVV10": [-3.6, -6.38, -6.77, -7.15], "optB88-vdW": [-3.31, -6.09, -6.49, -6.87], "RPBE": [-0.91, -3.69, -4.08, -4.46]}, "agreement": "The functionals agree on the sign at 300 °C, where they differ by up to 2.69 eV, or 46% of its mean size."}, "SiH2Cl2": {"reaction": "1/2 NiSi(s) + SiH2Cl2(g) → 1/2 NiSi2(s) + 1/2 SiCl4(g) + H2(g)", "electronic energy, and free energy at 200, 300 and 400 °C with each gas at 1 bar, in eV": {"rev-vdW-DF2": [-0.1, -0.29, -0.32, -0.35], "r²SCAN+rVV10": [-0.14, -0.33, -0.36, -0.39], "optB88-vdW": [-0.02, -0.21, -0.24, -0.28], "RPBE": [0.04, -0.15, -0.18, -0.21]}, "agreement": "The functionals agree on the sign at 300 °C, where they differ by up to 0.18 eV, or 65% of its mean size."}}, "decomposition_in_the_gas": {"method": "Single points in Gaussian bases in our DFT code, on PBE0-D3(BJ) structures, for the single steps that a search with the learned potential OrbMol-v2 found likeliest. Saddles have transition-state theory's rates, and bonds that break without one a ceiling, from rejoining at every collision. The rates are for 10 Pa of the vapour in 100 Pa of N2, and are forward ones alone, so less is lost where the products rejoin. Surfaces, chains and routes of several steps aren't counted, and can be far faster. Against 5 measured rates of silanes' and aluminium alkyls' eliminations at high pressure, the rates were off by a mean factor of 18.1 in ωB97M-V, 19.8 in PBE0-D3(BJ) and 86.0 in r²SCAN-D4. As free-energy barriers, in ωB97M-V, 8 differences between them of over 0.2 eV (0.68 on average) were 29% off, and 100% had the right sign. So ωB97M-V missed our pass mark (tenfold, with differences under 50% off and 85% right in sign). No transition metal's rate was checked, nor the slowing at low pressure. These rates aren't in the simulation.", "Ni(CH2CHCH2)2": {"fastest_at_400_°C": "Ni(CH2CHCH2)2 → Ni + CH2CHCH2CH2CHCH2", "doubts": ["Some of these results are doubtful; see the notes after them."], "log10 of a ceiling on the calculated channels' forward rate per second at 200, 300 and 400 °C": {"ωB97M-V": [-9.1, -4.5, -1.2], "PBE0-D3(BJ)": [-11.0, -6.0, -2.5], "r²SCAN-D4": [-18.6, -11.8, -7.0], "ωB97M(2)": [-25.7, -17.7, -12.1], "CCSD(T)": [-18.4, -12.1, -7.7]}, "notes_on_the_results": {"doubts": ["The fastest channel, Ni(CH2CHCH2)2 → Ni + CH2CHCH2CH2CHCH2, needs a change of spin, so its real rate may be lower by many powers of ten.", "ωB97M-V's energy of Ni(CH2CHCH2)2 → Ni + CH2CHCH2CH2CHCH2 is 84 kJ/mol below CCSD(T)'s 334 (both electronic), so the main value is unsure.", "The energy of Ni(CH2CHCH2)2 → Ni + CH2CHCH2CH2CHCH2 by ωB97M(2) lies 66 kJ/mol outside the other functionals' 250 to 357 (all electronic). Either side may be wrong."]}}, "SiH2Cl2": {"fastest_at_400_°C": "SiH2Cl2 → SiHCl + HCl", "log10 of the calculated channels' forward rate per second at 200, 300 and 400 °C": {"ωB97M-V": [-18.9, -13.3, -9.4], "PBE0-D3(BJ)": [-17.4, -12.1, -8.4], "r²SCAN-D4": [-18.2, -12.7, -8.9], "ωB97M(2)": [-19.7, -14.0, -10.0], "CCSD(T)": [-19.3, -13.6, -9.7]}}}}, "simulated_growth": {"about": "Simulated every 25 °C. Growth is the metal's atoms a nm² in the last cycle, and counts from 0.15. It's unlimited, as in chemical vapour deposition, if it's over 30 or if a dose of the precursor by itself still deposits over a quarter as much after 200 to 1,900 s of it, on the shared steps, which lack any traps or routes that this cycle's add. That deposit may then still be changing, by tenfold or more. What one reactant deposits otherwise is named at about that share, and etching is a net loss of the metal. Such rates assume an endless supply of gas. Self-limited growth needn't be saturated, since the cycle may clear the residues that stop a reactant by itself. A window is where growth is self-limited, the metal's share of the deposit is within 9 at.% of the film's, the precursor doesn't go on depositing with its residues, and no foreign solid is named. One is named only if it's favoured at the end of every dose (in unlimited growth, of the precursor's), among the elements and the incomplete set of compounds, nearly all binary, that were calculated. The face also has to hold over one atom a nm² of each of its foreign elements, even if only in whole ligands, so a solid may be favoured within a window too. Of several, the one that gains most for each of its atoms is named, though another may be more stable. All four functionals put every checked deposition from a halide, a carbonyl or RuO4 too far uphill, by about half of its enthalpy's mean size, so a lack of growth, or etching, may be false even where they agree.", "doubt": "Any metal from the precursor by itself grows at this compound face's rates, though it would soon cover the face, so such growth may be false. The precursor's carbon has no sink in the model's main runs, so any that stays shuts the face, and limits the growth by assumption. A lack of deposition by the precursor alone, or a window's upper end, is therefore no sign that it's stable. In the other limit, if its carbon can also become graphite with no barrier, which may be too easy, the precursor alone first goes on depositing at 325 °C in rev-vdW-DF2. Only bare C atoms and chains become graphite, so any other fragments can jam the face, and delay that by over 100 K.", "rev-vdW-DF2": {"outcomes": {"50 to 275 °C": "no growth of NiSi, with solid C favoured", "300 to 650 °C": "unlimited growth, off the film's composition, with solid C favoured; the precursor by itself deposits more if its residues can form Ni3C (which is unstable to its elements at 300 °C, and so stands for an impure film)"}, "°C": [100, 150, 200, 250, 300, 350, 400], "Ni in a cycle": [0, 0, 0.022, 0.0064, 0.19, 1.2, 3.9], "Si in a cycle": [0, 0, 0.011, 0, 0, 0, 0], "Ni from the precursor alone, with no sink for its carbon": [0, 0, 0, 0.03, 0.052, 0.97, 3.9], "the same if its residues can form solids": [0, 0, 0, 0.029, 0.52, 7.7, 51], "Ni from the precursor alone, if its residues can form solids, and its carbon graphite, with no barrier": [0, 0, 0, 0.029, 0.058, 1.5, 4.6], "still_changing_in_the_last_cycle": "225 to 275 °C", "earlier_cycles_that_did_grow_where_the_last_doesn't,_if_ten_or_more": {"250 °C": 43, "275 °C": 21}, "C left in broken ligands by its first dose": [11, 17, 19, 19, 16, 7.7, 7.3], "at_275_°C_where_the_cycles_give_no_growth": {"left_on_each_nm2": {"Ni*": 7.8, "NiCl*": 4.3, "Ni(CH2CHCH)*": 3.2, "NiCl2*": 0.37}, "most_limiting_step": "CHCHCH* → C2H2* + CH*, in the dose and purge of SiH2Cl2. Its barrier on the bare face is 1.60 eV. Made ten times faster both ways, it raises the growth a few cycles later from 0.031 to 0.2, the most of 10 tried that pile up no residue. Over the last 20 of 200 more cycles the mean growth is 0.2 with that haste, and 0.028 without."}}, "r²SCAN+rVV10": {"outcomes": {"50 °C": "no growth of NiSi", "75 to 300 °C": "no growth of NiSi, with solid C favoured", "325 to 350 °C": "unlimited growth, off the film's composition, with solid C favoured", "375 to 650 °C": "unlimited growth, off the film's composition, with solid C favoured; the precursor by itself deposits more if its residues can form Ni3C (which is unstable to its elements at 300 °C, and so stands for an impure film)"}, "°C": [100, 150, 200, 250, 300, 350, 400], "Ni in a cycle": [0, 0, 0.016, 0.026, 0.14, 1.1, 2.4], "Si in a cycle": [0, 0, 0.008, 0, 0, 0, 0], "Ni from the precursor alone, with no sink for its carbon": [0, 0, 0.0072, 0.023, 0.046, 0.8, 2.5], "the same if its residues can form solids": [0, 0, 0.0072, 0.023, 0.03, 0.88, 8.7], "Ni from the precursor alone, if its residues can form solids, and its carbon graphite, with no barrier": [0, 0, 0.0072, 0.023, 0.029, 0.9, 3.6], "still_changing_in_the_last_cycle": "125 and 225 to 250 °C", "earlier_cycles_that_did_grow_where_the_last_doesn't,_if_ten_or_more": {"250 °C": 42, "275 °C": 20, "300 °C": 10}, "C left in broken ligands by its first dose": [11, 16, 18, 19, 17, 8.3, 8.1], "at_300_°C_where_the_cycles_give_no_growth": {"left_on_each_nm2": {"Ni*": 7.8, "NiCl*": 4.2, "Ni(CH2CHCH)*": 2.8, "NiCl2*": 0.4}, "most_limiting_step": "CHCHCH* → C2H2* + CH*, in the dose and purge of SiH2Cl2. Its barrier on the bare face is 1.60 eV. Made ten times faster both ways, it raises the growth a few cycles later from 0.14 to 0.49, the most of 8 tried that pile up no residue. Over the last 20 of 200 more cycles the mean growth is 0.49 with that haste, and 0.14 without."}}, "optB88-vdW": {"outcomes": {"50 °C": "no growth of NiSi", "75 to 275 °C": "no growth of NiSi, with solid C favoured", "300 °C": "unlimited growth, off the film's composition, with solid C favoured", "325 to 650 °C": "unlimited growth, off the film's composition, with solid C favoured; the precursor by itself deposits more if its residues can form Ni3C (which is unstable to its elements at 300 °C, and so stands for an impure film)"}, "°C": [100, 150, 200, 250, 300, 350, 400], "Ni in a cycle": [0, 0, 0.014, 0, 0.25, 1.2, 4.9], "Si in a cycle": [0, 0, 0.0067, 0, 0, 0, 0], "Ni from the precursor alone, with no sink for its carbon": [0, 0, 0, 0.022, 0.091, 1.1, 4.9], "the same if its residues can form solids": [0, 0, 0, 0.019, 0.1, 5.2, 32], "Ni from the precursor alone, if its residues can form solids, and its carbon graphite, with no barrier": [0, 0, 0, 0.022, 0.092, 1.2, 6.2], "still_changing_in_the_last_cycle": "225 to 275 °C", "earlier_cycles_that_did_grow_where_the_last_doesn't,_if_ten_or_more": {"250 °C": 54, "275 °C": 28}, "C left in broken ligands by its first dose": [11, 14, 19, 19, 16, 7.7, 7.0], "at_275_°C_where_the_cycles_give_no_growth": {"left_on_each_nm2": {"Ni*": 7.0, "NiCl*": 4.3, "Ni(CH2CHCH)*": 3.1, "NiCl2*": 0.31}, "most_limiting_step": "CHCHCH* → C2H2* + CH*, in the dose and purge of Ni(CH2CHCH2)2. Its barrier on the bare face is 1.67 eV. Made ten times faster both ways, it raises the growth a few cycles later from 0.05 to 0.29, the most of 11 tried that pile up no residue. Over the last 20 of 200 more cycles the mean growth is 0.29 with that haste, and 0.049 without."}}, "RPBE": {"outcomes": {"50 °C": "no growth of NiSi", "75 to 325 °C": "no growth of NiSi, with solid C favoured", "350 °C": "self-limited growth, off the film's composition, with solid C favoured", "375 °C": "unlimited growth, off the film's composition, with solid C favoured", "400 °C": "unlimited growth, off the film's composition, with solid C favoured; the precursor by itself deposits more if its residues can form Ni3C (which is unstable to its elements at 300 °C, and so stands for an impure film)", "425 to 475 °C": "unlimited growth, off the film's composition, with solid C favoured", "500 to 650 °C": "unlimited growth, off the film's composition, with solid C favoured; the precursor by itself deposits more if its residues can form Ni3C (which is unstable to its elements at 300 °C, and so stands for an impure film)"}, "°C": [100, 150, 200, 250, 300, 350, 400], "Ni in a cycle": [0, 0, 0, 0, 0.015, 0.53, 1.6], "Si in a cycle": [0, 0, 0, 0, 0, 0.01, 0], "Ni from the precursor alone, with no sink for its carbon": [0, 0, 0, 0, 0, 0.099, 1.4], "the same if its residues can form solids": [0, 0, 0, 0, 0, 0.11, 1.9], "Ni from the precursor alone, if its residues can form solids, and its carbon graphite, with no barrier": [0, 0, 0, 0, 0, 0.25, 3.7], "still_changing_in_the_last_cycle": "75 °C", "C left in broken ligands by its first dose": [2.5, 5.3, 9.2, 8.4, 8.1, 7.1, 1.7], "at_325_°C_where_the_cycles_give_no_growth": {"left_on_each_nm2": {"Ni*": 2.6, "CHCHCH*": 2.1, "Cl*": 0.96, "Si*": 0.57}, "most_limiting_step": "CHCHCH* → C2H2* + CH*, in the dose and purge of SiH2Cl2. Its barrier on the bare face is 1.78 eV. Made ten times faster both ways, it raises the growth a few cycles later from 0.08 to 0.87, the most of 15 tried that pile up no residue. Over the last 20 of 200 more cycles the mean growth is 1.8 with that haste, and 0.073 without."}}, "rev-vdW-DF2, if every adsorbate crowds every other": {"50 to 100 °C": "no growth of NiSi", "125 to 375 °C": "no growth of NiSi, with solid C favoured", "400 to 650 °C": "unlimited growth, off the film's composition, with solid C favoured"}, "rev-vdW-DF2, if a metal atom can join or leave the film with one halogen, as at a kink": {"50 to 275 °C": "no growth of NiSi, with solid C favoured", "300 to 650 °C": "unlimited growth, off the film's composition, with solid C favoured; the precursor by itself deposits more if its residues can form Ni3C (which is unstable to its elements at 300 °C, and so stands for an impure film)"}}, "one_simulated_cycle": {"about": "Cycle 100 of rev-vdW-DF2's simulation at 300 °C, on each nm². Only the largest amounts are given.", "doses": [{"dose": "Ni(CH2CHCH2)2", "gases_given_off_less_taken_up": {"C2H2(g)": 0.27, "Ni(CH2CHCH2)2(g)": -0.19, "H2(g)": 0.073}, "left_after_its_purge": {"Ni*": 7.8, "NiCl*": 4.5, "Ni(CH2CHCH)*": 3.1, "C2*": 0.43, "NiCl2*": 0.13, "C*": 0.064}, "change_in_solids": {"Ni(s)": -0.46}}, {"dose": "SiH2Cl2", "gases_given_off_less_taken_up": {"H2(g)": 0.3, "C2H2(g)": 0.29}, "left_after_its_purge": {"Ni*": 7.8, "NiCl*": 4.5, "Ni(CH2CHCH)*": 2.5, "CHCHCH*": 0.5, "C2*": 0.4, "NiCl2*": 0.13}, "change_in_solids": {"Ni(s)": 0.65}}]}, "simulated_window_up_to_400_°C": {"rev-vdW-DF2": "none", "r²SCAN+rVV10": "none", "optB88-vdW": "none", "RPBE": "none", "agreement": "No functional has one.", "rev-vdW-DF2, if every adsorbate crowds every other": "none", "rev-vdW-DF2, if a metal atom can join or leave the film with one halogen, as at a kink": "none", "self-limited growth, without the window's other conditions": {"rev-vdW-DF2": "none", "r²SCAN+rVV10": "none", "optB88-vdW": "none", "RPBE": "350 °C"}}}